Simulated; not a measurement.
{"formula": "C15H18N2O2S", "space_group": "P-1", "property": "point defect", "of": {"defect": "C vacancy", "site_is_one_of": [["C", "2i", 0.0457, 0.2266, 0.0033], ["C", "2i", 0.0592, 0.3771, 0.8206], ["C", "2i", 0.1328, 0.5776, 0.1768], ["C", "2i", 0.1504, 0.2792, 0.912], ["C", "2i", 0.1424, 0.7343, 0.9929], ["C", "2i", 0.1719, 0.9429, 0.3199], ["C", "2i", 0.2175, 0.1887, 0.5674], ["C", "2i", 0.2242, 0.9666, 0.4317], ["C", "2i", 0.2282, 0.6365, 0.084], ["C", "2i", 0.2451, 0.4647, 0.2663], ["C", "2i", 0.2509, 0.7889, 0.8921], ["C", "2i", 0.3229, 0.0396, 0.6331], ["C", "2i", 0.3234, 0.8221, 0.4966], ["C", "2i", 0.3517, 0.2295, 0.9217], ["C", "2i", 0.3714, 0.861, 0.5982]]}, "method": {"name": "HSE06 supercell at one k-point, with the atoms held where r²SCAN+rVV10 left them after a search in PBEsol, and corrected for its size", "program": "VASP 6.6.1, with our DFT code for the band gap and the permittivities, and pydefect 0.10.1 for the correction"}, "notes": ["Only the nearest neighbours are listed, so longer bonds may be left out.", "The remaining notes are on the crystal's structure and ground state.", "In a crystal of molecules, the gap in r²SCAN+rVV10 was typically 35 to 45% narrower than by G₀W₀ in our tests."], "caution": "Some of these results are doubtful; see the notes after them.", "values": {"host_band_gap_eV": 3.95, "stable_charges": [0], "transition_levels": []}, "structure": {"cell": {"a": 7.909, "b": 7.891, "c": 11.789, "alpha": 86.65, "beta": 80.67, "gamma": 66.58}, "sites": [["C", "2i", 0.0457, 0.2266, 0.0033], ["C", "2i", 0.0592, 0.3771, 0.8206], ["C", "2i", 0.1328, 0.5776, 0.1768], ["C", "2i", 0.1504, 0.2792, 0.912], ["C", "2i", 0.1424, 0.7343, 0.9929], ["C", "2i", 0.1719, 0.9429, 0.3199], ["C", "2i", 0.2175, 0.1887, 0.5674], ["C", "2i", 0.2242, 0.9666, 0.4317], ["C", "2i", 0.2282, 0.6365, 0.084], ["C", "2i", 0.2451, 0.4647, 0.2663], ["C", "2i", 0.2509, 0.7889, 0.8921], ["C", "2i", 0.3229, 0.0396, 0.6331], ["C", "2i", 0.3234, 0.8221, 0.4966], ["C", "2i", 0.3517, 0.2295, 0.9217], ["C", "2i", 0.3714, 0.861, 0.5982], ["H", "2i", 0.0208, -0.0074, 0.3245], ["H", "2i", 0.1147, 0.152, 0.0742], ["H", "2i", 0.0883, 0.2473, 0.4234], ["H", "2i", 0.1723, 0.4987, 0.354], ["H", "2i", 0.1607, 0.907, 0.8477], ["H", "2i", 0.2368, 0.7983, 0.2948], ["H", "2i", 0.2174, 0.0242, 0.2531], ["H", "2i", 0.2797, 0.3178, 0.2527], ["H", "2i", 0.3172, 0.6748, 0.8302], ["H", "2i", 0.3642, 0.0694, 0.71], ["H", "2i", 0.3662, 0.682, 0.4672], ["H", "2i", 0.3754, 0.603, 0.0832], ["H", "2i", 0.3752, 0.4849, 0.2582], ["H", "2i", 0.3602, 0.8228, 0.9184], ["H", "2i", 0.3804, 0.1602, 1.0034], ["H", "2i", 0.3829, 0.3522, 0.9188], ["H", "2i", 0.4485, 0.1394, 0.8523], ["H", "2i", 0.4498, 0.7474, 0.6496], ["O", "2i", 0.0696, 0.653, 0.6915], ["O", "2i", 0.3694, 0.4019, 0.7136], ["N", "2i", 0.1531, 0.3699, 0.5864], ["N", "2i", 0.1719, 0.1418, 0.4698], ["S", "2i", 0.1762, 0.4552, 0.6992]], "relaxed_in": "r²SCAN+rVV10", "starting_structure": "a measured one from the Crystallography Open Database"}, "ground_state": {"method": "r²SCAN+rVV10", "program": "our DFT code", "energy_above_hull_meV_per_atom": 171, "magnetic_order": "none"}, "notes_on_the_results": {"notes": ["Charges from +2 to −2 were calculated, in a supercell of 152 atoms whose images lie 8.7 Å apart. There, at one mean-value k-point, away from Γ, VASP relaxed 13 defect structures with PBEsol, and then, with r²SCAN+rVV10, the best at each charge that the defect held. A relaxation stops, often at its first step in the second functional, once it is predicted to gain under 4 meV more in the first or 8 meV in the second, and that gain is counted. One that runs out of steps may have up to 50 meV left. The size correction (after Kumagai and Oba) uses a static permittivity of 3.2 to 3.7 by axis. Of the 15 sites that C has, only three were calculated.", "VASP then ran HSE06 on three of the defect's structures and on the perfect cell, with the atoms held. Those are the states that were stable in r²SCAN or might become so, and the hybrid hasn't tested any other charge. The valence-band top is the perfect cell's highest level, moved by r²SCAN's step from its k-point to the true top, and the gap of 3.9 eV is HSE06's by our DFT code.", "The defect is neutral at every Fermi level, with no level found in the gap. No positive state was found to be stable in the gap (though the crossing (+1/0) lies only 0.23 eV inside the valence band). No negative state was found to be stable in the gap (though the crossing (0/−1) lies only 0.12 eV inside the conduction band).", "Counting from the valence-band top, the study from r²SCAN+rVV10's energies, in the same gap, has (+1/0) at 0.05 eV.", "At a charge of 0, one H atom nearby moves 2.3 Å, into the empty site, and then has 1 C at 1.10 Å, while one other H atom moves 1.3 Å towards the site, and 3 atoms have between them formed 1 C–H bond of 1.10 Å and 1 C–C bond of 1.50 Å.", "At a charge of +1, HSE06 leaves a force of 1.1 eV/Å, net of any in the perfect cell, on an atom of a localised state that misses being stable by 0.23 eV, so that state might gain up to some tenths of an eV by relaxing.", "It didn't settle on every site, so a lower one may have been missed.", "HSE06 often makes so wide a gap too narrow, by a few tenths of an eV or, in the widest, by over 2 eV, so levels may lie further from one edge or both than is given, and one just inside the true gap may be missed."], "on_the_method": {"known_error": "This sort of defect wasn't checked systematically, but donors' levels deeper than 0.1 eV were 0.3 eV from measured ones on average, and anion vacancies' 0.5 eV."}}, "run_times": {"this_property": ["Our DFT code, r²SCAN single point, 2 runs (76 atoms): 17 s (18 k-points) and 33 s (75 k-points) on 16 vCPUs (Intel Xeon).", "Our DFT code, r²SCAN single point with band energies, 3 runs (76 atoms): from 13 s (18 k-points, bands at 45 k-points) to 30 s (18 k-points, bands at 96 k-points) on 16 vCPUs, summing to 67 s.", "Our DFT code, HSE06 single point with band energies (76 atoms, 12 k-points, bands at 1 k-point): 4.8 min on 32 vCPUs (Intel Xeon).", "Our DFT code, r²SCAN DFPT Γ-point phonons, permittivity and Born charges with their ground state (76 atoms, 18 k-points, further k-points of its own for the field's response): 4.6 min on 16 vCPUs (AMD EPYC).", "pydefect, finite-size charge corrections, 16 runs: 2 to 3 s each on 4 vCPUs, summing to 39 s.", "Its runs, timed or not, include those on the perfect crystal, and the semilocal search for the defect's structures."]}}